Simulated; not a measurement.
{"formula": "Ni5PtTe12", "space_group": "C2/m", "property": "plasma frequency and Fermi velocity", "method": {"name": "r²SCAN+rVV10", "program": "The DFT code and BoltzTraP2 26.3.1", "known_error": "In our tests on 28 metals, its plasma frequencies missed the measured ones by 13% in the median and were mostly too high, most of all in the magnets Fe and FeSn, at 1.7 and 2.6 times the measured."}, "notes": ["BoltzTraP2 interpolated the bands from 8438 irreducible k-points. The sums over the Fermi surface are at 300 K, without spin–orbit coupling. The plasma frequency is Drude's, unscreened. All electrons are taken to have one mean free path λ, which isn't calculated. Correlations that make electrons heavier are left out."], "values": {"plasma_frequency_eV": 3.01, "rms_fermi_velocity_1e5_m_per_s": 4.28, "resistivity_times_mean_free_path_1e-16_ohm_m2": 25.5, "lowest_plasma_frequency_eV": 2.79, "highest_plasma_frequency_eV": 3.17, "resistivity_times_mean_free_path_along_best_axis_1e-16_ohm_m2": 23.6, "resistivity_times_mean_free_path_along_worst_axis_1e-16_ohm_m2": 29.0}, "structure": {"cell": {"a": 6.658, "b": 11.548, "c": 11.338, "beta": 101.16}, "sites": [["Ni", "2a", 0, 0, 0], ["Ni", "4g", 0, 0.333, 0], ["Ni", "4h", 0, 0.1668, 0.5], ["Pt", "2d", 0, 0.5, 0.5], ["Te", "4i", 0.113, 0, 0.3792], ["Te", "4i", 0.2961, 0, 0.8829], ["Te", "8j", 0.1332, 0.3267, 0.3789], ["Te", "8j", 0.2057, 0.1662, 0.118]], "relaxed_in": "r²SCAN+rVV10", "starting_structure": "a calculated one from the Alexandria database"}, "ground_state": {"method": "r²SCAN+rVV10", "program": "dft", "energy_above_hull_meV_per_atom": 12, "magnetic_order": "none"}, "notes_on_the_results": {"notes": ["The plasma frequency is 3.17 eV along b, 3.05 at 10° from a and 2.79 at 10° from the normal to the ab plane, with a root mean square of 3.01. On their own k-mesh, these sums have 0.45 states per eV and atom at the Fermi level.", "The resistivity times λ is 23.6 × 10⁻¹⁶ Ω m² along b, 24.4 at 9° from a and 29.0 at 9° from the normal to the ab plane, with a harmonic mean of 25.5."]}, "run_times": {"this_property": ["r²SCAN+rVV10 single point with band energies, 25 runs (18 atoms, 120 k-points): from 53 s (bands at 60 k-points) to 4.2 min (bands at 320 k-points) on 16 vCPUs, summing to 52 min.", "BoltzTraP2, band interpolation and Boltzmann transport, 5 runs (18 atoms, 10 bands): from 3 s (60 irreducible k-points) to 51 s (2,932 irreducible k-points) on 4 vCPUs (AMD EPYC), summing to 68 s.", "BoltzTraP2, band interpolation and Boltzmann transport (18 atoms, 10 bands, 8,438 irreducible k-points): 3.5 min on 32 vCPUs (AMD EPYC).", "Together these used 16 vCPU-hours."]}}